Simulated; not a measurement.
{"formula": "HgIn4P4S", "space_group": "R3m", "property": "electronic permittivity and Born charges", "method": {"name": "HSE06 perturbation theory, with the ions held, on the structure from r²SCAN+rVV10", "program": "dft", "known_error": "In our tests of HSE06 on 19 crystals without moments, the electronic permittivity was typically 2% from the measured one, and at worst 35% too low."}, "notes": ["Those differ slightly, which adds to the error of any difference between the runs, and can by itself fail a check.", "The structure's stability wasn't tested in HSE06.", "The values leave out spin–orbit coupling.", "The remaining notes are on the crystal's structure and ground state.", "Without spin–orbit coupling, a narrow gap in r²SCAN+rVV10 of a compound of Sb, Te, Hg or Tl can be too wide as well as too narrow."], "caution": "Some of these results are doubtful; see the notes after them.", "structure": {"cell": {"a": 4.158, "c": 51.099}, "sites": [["Hg", "3a", 0, 0, 0], ["In", "3a", 0, 0, 0.1974], ["In", "3a", 0, 0, 0.3976], ["In", "3a", 0, 0, 0.5969], ["In", "3a", 0, 0, 0.7975], ["P", "3a", 0, 0, 0.0481], ["P", "3a", 0, 0, 0.2474], ["P", "3a", 0, 0, 0.4477], ["P", "3a", 0, 0, 0.8475], ["S", "3a", 0, 0, 0.6455]], "relaxed_in": "r²SCAN+rVV10", "starting_structure": "a calculated one, made by putting other elements into a structure from the Materials Project or the Crystallography Open Database and relaxing it with the learned potential PET-OMat"}, "values": {"electronic_permittivity": null, "refractive_index": null, "principal_refractive_indices": null, "birefringence": null, "reflectance_below_the_gap": null, "electronic_polarisability_Å3_per_formula_unit": null, "electronic_permittivity_tensor": null, "born_charges_e": null}, "ground_state": {"method": "r²SCAN+rVV10", "program": "dft", "energy_above_hull_meV_per_atom": 26, "magnetic_order": "none"}, "notes_on_the_results": {"notes": ["The numbers that follow are only as calculated, and are too unsure to count as results. The response to a field didn't converge with the k-points of our usual mesh, and no finer one was run.", "Electronic permittivity ε∞, with the ions held: 8.48 in the plane of a and b and 8.49 along c, with a mean of 8.48. Well below the gap and above the vibrations, the mean gives a refractive index of 2.912, and the birefringence is 0.003, with the higher index for a field along c.", "Born charges in e, as means over directions, with their range over an element's sites: Hg +2.47, In +2.50 to +2.85, P −2.57 to −2.29, S −2.97.", "Where the gap without exact exchange is narrow or closed, as it is here, HSE06's electronic permittivity can be far off."]}, "run_times": {"this_property": ["HSE06 single point (10 atoms, 49 k-points): 25 s on 16 vCPUs (AMD EPYC).", "HSE06 DFPT permittivity and Born charges with their ground state (10 atoms, 49 k-points): 12 min on 32 vCPUs (AMD EPYC).", "r²SCAN DFPT permittivity and Born charges with their ground state (10 atoms, 49 k-points): 65 s on 16 vCPUs (AMD EPYC).", "r²SCAN DFPT permittivity and Born charges with their ground state (10 atoms, 196 k-points, further k-points of its own for the field's response): 1.8 min on 16 vCPUs (AMD EPYC).", "Together these used 7.1 vCPU-hours."]}}